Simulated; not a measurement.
{"molecule": "Ru(C2H4)(CO)2", "what": "The cross section and rate for the ionisation of dicarbonyl(ethylene)ruthenium by electrons, with its polarisability, in the gas", "formula": "C4H4O2Ru", "ligands": {"C2H4": "ethylene", "CO": "carbonyl"}, "about": "Each species is calculated as one molecule in vacuum, in its lowest form found. Molecules are chosen to fill series, and some have never been made.", "series": ["The ions of M(C2H4)(CO)2, in the gas", "The ions of Ru(CO)2L (L neutral), in the gas", "The ions of Ru(C2H4)(CO)ₙ, in the gas"], "method": {"structure": "The lowest form found of the neutral, a singlet, from starts that the learned potential OrbMol-v2 proposed. It was relaxed in ωB97X-D3(BJ), in PySCF.", "cross_section": "The binary-encounter-Bethe (BEB) model of Kim and Rudd (Phys. Rev. A 50, 3954), a formula with no fitted constant, on the binding and kinetic energies of Hartree–Fock orbitals from PySCF 2.15.1. Those are in def2-TZVP. The level with the largest share (92%) of the orbital that ωB97X-D3(BJ)'s ion lacks is moved to ωB97M-V's vertical ionisation energy, as is any that lies above that, and the others keep Hartree–Fock's energies, which are often too deep. The rates depend strongly on those levels, so they're rougher than the peak. It's the total over all the ions that a collision gives, but leaves out excitation followed by autoionisation. Orbitals of like energies are listed together. Atoms beyond Ne have that basis uncontracted, and SBKJC core potentials, after Huo and Kim (Chem. Phys. Lett. 319, 576). Ionisation from those cores is left out.", "on_G₀W₀'s_levels": "The same sum, on ωB97X-D3(BJ)'s orbitals in that basis, with their binding energies from PySCF's G₀W₀ (density-fitted, by analytic continuation), and with no level moved. Each estimates a band of the photoelectron spectrum, without spin–orbit coupling, though beyond about 20 eV a real band often breaks up into satellites. Levels that DFT puts deeper than 40 eV only keep DFT's energies, and are marked so. A level's make-up is Löwdin's, in the free atoms' orbitals.", "dipole_and_polarisability": "ωB97M-V without its VV10 term, in PySCF, with all electrons in x2c-TZVPPall and diffuse functions. The polarisability is the electronic part alone, from the dipole in small static fields."}, "checks_against_measurements": ["On 1 measured peak cross section of a transition metal's compound, BEB on Hartree–Fock's levels is off by 0.30 Å² (2.0%), but that is too few to judge. BEB on G₀W₀'s levels is off by 9.7%.", "The rates, and the cross sections away from the peak, aren't checked.", "On 23 measured first photoelectron bands of transition metals' compounds (mostly closed shells), G₀W₀ is off by a mean of 0.25 eV (2.6%) and at most 0.7 eV, which passes the limit of 5% that was set beforehand. Their deeper levels aren't checked.", "On 16 measured polarisabilities (of hydrides, halides, three metallocenes and OsO4), ωB97M-V is off by a mean of 0.31 Å³ (3.6%), which passes the limit of 6% that was set beforehand, as do its trends. It had no case like this one, so this counts as unchecked."], "vertical_ionisation_energy_eV": {"ωB97M-V": 8.06, "PBE0-D3(BJ)": 8.21, "r²SCAN-D4": 8.3, "B2GP-PLYP-D3(BJ)": 8.53, "CCSD(T)": 8.33}, "Hartree–Fock_orbitals_[binding_eV,kinetic_eV,electrons]": [[8.8, 48.6, 2], [9.2, 55.4, 2, "moved to the ionisation energy"], [10.4, 62.5, 2], [10.9, 59.0, 2], [11.5, 39.7, 2], [13.9, 29.0, 2], [16.0, 35.9, 2], [16.6, 53.5, 2], [16.8, 45.8, 2], [17.2, 50.9, 6], [17.8, 36.5, 2], [17.9, 49.1, 2], [21.6, 66.8, 4], [22.0, 36.2, 2], [28.0, 38.6, 2], [40.5, 77.2, 4], [59.7, 59.3, 6], [87.0, 37.0, 2], [307.5, 436.0, 8], [561.5, 794.4, 4]], "BEB_cross_section_Å²": {"10 eV": 0.464, "12 eV": 1.28, "15 eV": 2.78, "20 eV": 5.6, "30 eV": 10.4, "50 eV": 14.7, "70 eV": 15.9, "100 eV": 15.9, "200 eV": 13.1, "500 eV": 7.98, "1000 eV": 4.91}, "its_peak": {"eV": 82, "Å²": 16.0}, "BEB_rate_coefficient_for_Maxwellian_electrons_m³_per_s": {"kT = 2 eV": {"value": 6.5e-16, "with_the_methods'_highest_and_lowest_ionisation_energies": [5.7e-16, 6.5e-16]}, "kT = 3 eV": {"value": 4.1e-15, "with_the_methods'_highest_and_lowest_ionisation_energies": [3.8e-15, 4.1e-15]}, "kT = 5 eV": {"value": 2.3e-14, "with_the_methods'_highest_and_lowest_ionisation_energies": [2.2e-14, 2.3e-14]}, "kT = 10 eV": {"value": 1.1e-13, "with_the_methods'_highest_and_lowest_ionisation_energies": [1.1e-13, 1.1e-13]}}, "on_G₀W₀'s_levels": {"G₀W₀_levels_[binding_eV,kinetic_eV,electrons,make-up]": [[8.2, 54.2, 4, "62% Ru 4d, 24% C 2p"], [9.0, 62.9, 2, "79% Ru 4d"], [9.6, 61.0, 2, "71% Ru 4d"], [10.8, 37.5, 2, "76% C 2p"], [13.0, 29.6, 2, "50% C 2p, 45% H 1s"], [14.5, 40.2, 2, "56% C 2p"], [15.1, 52.0, 6, "51% O 2p, 30% C 2p"], [15.4, 52.2, 4, "43% O 2p, 30% C 2p"], [15.8, 48.6, 2, "43% O 2p, 37% C 2p"], [16.1, 33.6, 2, "54% C 2p"], [18.5, 66.6, 4, "43% O 2p, 24% C 2s"], [19.5, 35.0, 2, "36% C 2s, 35% H 1s"], [24.1, 39.5, 2, "62% C 2s, 22% H 1s"], [34.2, 78.3, 4, "57% O 2s"], [52.7, 59.9, 4, "98% Ru 4p", "DFT's"], [53.4, 59.6, 2, "97% Ru 4p", "DFT's"], [76.3, 37.3, 2, "94% Ru 4s", "DFT's"], [281.2, 435.4, 8, "99% C 1s", "DFT's"], [524.7, 793.7, 4, "100% O 1s", "DFT's"]], "BEB_cross_section_Å²": {"10 eV": 0.689, "12 eV": 1.81, "15 eV": 3.57, "20 eV": 7.33, "30 eV": 12.9, "50 eV": 17.4, "70 eV": 18.6, "100 eV": 18.3, "200 eV": 15.0, "500 eV": 9.01, "1000 eV": 5.52}, "its_peak": {"eV": 78, "Å²": 18.6}, "BEB_rate_coefficient_for_Maxwellian_electrons_m³_per_s": {"kT = 2 eV": 8.9e-16, "kT = 3 eV": 5.5e-15, "kT = 5 eV": 2.9e-14, "kT = 10 eV": 1.4e-13}, "agreement": "Its first level, at 8.17 eV, is 1% above ωB97M-V's vertical ionisation energy without its spin–orbit shift. Its peak is 16% above that on Hartree–Fock's levels, and its rate at kT = 3 eV is 34% above theirs."}, "in_ωB97M-V": {"dipole_moment_D": 2.7, "mean_polarisability_Å³": 13.9}, "atoms_in_ωB97X-D3(BJ)_Å": "Ru 0.000 0.000 0.000; C -1.686 -1.025 0.762; C -0.834 -0.718 1.849; H -1.694 -2.030 0.344; H -2.618 -0.489 0.619; H -1.102 0.063 2.554; H -0.204 -1.503 2.268; C -0.910 1.520 -0.246; O -1.526 2.483 -0.368; C 0.344 0.015 -1.868; O 0.451 -0.057 -3.005", "run_times": ["ωB97X-D3(BJ) relaxations of a neutral species, with its vibrations, and its single points in four functionals and with spin–orbit coupling, and its ions at that structure, its Hartree–Fock orbitals and its dipole in small fields, in PySCF (11 atoms): 1,901 s on 8 vCPUs (AMD EPYC).", "ωB97X-D3(BJ) single points of a neutral and its cation, with the neutral's Hartree–Fock orbitals and G0W0 levels, in PySCF (11 atoms): 63 s on 8 vCPUs (Intel Xeon)."]}